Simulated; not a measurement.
{"formula": "WMoSi4", "space_group": "P4/mmm", "property": "optical response and colour of a metal", "method": {"name": "r²SCAN", "program": "dft", "known_error": "In our tests on 21 metals, its reflectance near 633 nm missed the measured one by 4 percentage points in the median, but by 19 to 28 in copper, TiN and AuAl₂, and in an earlier test by 38 in VN."}, "notes": ["The spectrum is that of independent particles, without local fields or spin–orbit coupling. The free electrons' damping isn't calculated, but taken as 0.1 eV. The transitions between bands are smeared by 0.1 eV, and their lifetimes, which would smooth peaks and dips, are left out.", "A reflectance is a flat surface's at normal incidence, and the colour is that of its mirror reflection in daylight. They and ε are means over polarisations. The film is free-standing and has that mean ε, and the sunlight is AM1.5G. The sphere is far smaller than the wavelength, and a value for a range is a mean over photon energy.", "The lowest plasmon is taken as the first energy at which ε₁ rises through zero with an ε₂ under 2, or under 5 if that zero is sharp."], "structure": {"cell": {"a": 3.206, "c": 7.812}, "sites": [["W", "1a", 0, 0, 0], ["Mo", "1d", 0.5, 0.5, 0.5], ["Si", "2g", 0, 0, 0.3354], ["Si", "2h", 0.5, 0.5, 0.1655]], "relaxed_in": "r²SCAN", "starting_structure": "a calculated one from the Materials Project"}, "values": {"unscreened_plasma_energy_of_free_electrons_eV": 2.49, "least_unscreened_plasma_energy_over_polarisations_eV": 2.34, "polarisation_of_plasmon_and_onset": "along c", "lowest_plasmon_eV": null, "interband_onset_eV": null, "reflectance_percent": {"450 nm": 52, "550 nm": 46, "633 nm": 44, "650 nm": 44}, "permittivity_at_633_nm": {"ε1": 23, "ε2": 7.1}, "interband_ε2": {"0.5 eV": 2.4, "0.75 eV": 2.0, "1 eV": 2.6, "1.25 eV": 4.0, "1.5 eV": 7.0, "2 eV": 7.1, "3 eV": 25, "5 eV": 24}, "colour_CIELAB": {"L*": 74, "a*": 0, "b*": -6, "C*": 6}, "sunlight_absorbed_by_an_opaque_piece_percent": 56, "daylight_through_a_10_nm_film_percent": 26, "width_of_hyperbolic_range_eV": 0.0, "absorption_of_a_small_sphere_in_water_um2_per_um3": {"400 to 700 nm": 3.1, "700 to 1350 nm": 1.3}, "mean_interband_ε2_from_800_to_2500_nm": 3.4}, "ground_state": {"method": "r²SCAN", "program": "dft", "energy_above_hull_meV_per_atom": 0, "magnetic_order": "none"}, "notes_on_the_results": {"notes": ["The free electrons' plasma energy is 2.49 eV (2.3 across c and 2.8 along c). The plasmon is given for light polarised along c, where the crystal conducts best. That polarisation's ε₁ first rises through zero at 0.55 eV, but with an ε₂ of 5.2 that is too damped to count as a plasmon. That polarisation has no plasmon up to 20 eV.", "Up to 8 eV, the mean ε₂ of the transitions between bands has local peaks of 26 at 3.0 eV and 28 at 4.4 eV. For light polarised along c, the ε₂ of the transitions between bands is already over 1 at 0.3 eV, the lowest energy that is looked at, so no onset is given. But it falls under 1 higher up. Counting only energies below 5 eV, it stays there longest from 0.50 eV, and that stretch ends at 1.01 eV.", "At 633 nm, depending on the polarisation, it reflects 41% across c and 50% along c, a contrast of 9 points.", "Between 0.5 and 5 eV, a small sphere of it in water absorbs with its most prominent peak at 0.51 eV, where its cross-section for each volume is 6.6 μm² per μm³ and ε is −3.8 + 6.4i for the polarisation that absorbs most. By 5 eV that cross-section has risen further, to 20. The sphere's plasmon needs ε₁ near −3.5 and a small ε₂.", "From 3.62 eV to 3.85 eV, ε₁ is negative for one polarisation and positive for another, and that is the widest of several such stretches. But to count as hyperbolic it has to be larger in size than ε₂ in both, and no such range is 0.05 eV wide. Within that stretch it comes nearest at 3.72 eV, where ε is 20 + 16i across c and −1.7 + 25i along c."]}, "run_times": {"this_property": ["r²SCAN single point with independent-particle optics (6 atoms, 726 k-points, 36 empty bands, k·p interpolation between the k-points): 5.1 min on 4 vCPUs (AMD EPYC)."]}}